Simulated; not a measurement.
{"property": "migration barrier of a dopant or an impurity", "host": "In2O3", "host_structure": "bixbyite", "guest": "Mn", "defect": "interstitial Mn", "charge": 3, "unpaired_electrons": 4, "choice_of_charge": "A rough first look in r²SCAN tried the charges +3, +2, +1 and 0, and set aside +1 and 0, for which it had no lowest form that held its carriers. This one was taken as the lowest of the rest over part of the gap. It needn't be the stable one at a given Fermi level.", "definition": "The highest point of the lowest path that was found on which the guest can travel without end in at least one direction, counted from the defect's lowest form (a form is a relaxed local minimum), at a fixed charge and spin. As for diffusion in equilibrium, the path needn't pass through that form, though a guest that starts there has to get out of it first. The guest may take a host atom's site while that atom stays beside it (within 3.3 Å for the lowest form, unless the path has a lower one, and about 4.7 Å on the way, or 0.3 Å more in the larger cell). It leaves out the energy to form the defect, and any trapping at others.", "method": "Plane-wave PAW DFT in our DFT code, on the host's r²SCAN lattice, with the supercell fixed and all atoms free. Forms were relaxed from many starts and joined by climbing-image elastic bands, in r²SCAN at 420 eV, in 80 sites with one mean-value k-point. The search then went on from its low forms and hops in 320 sites with one mean-value k-point. In all it took 240 relaxations and 161 bands in r²SCAN. r²SCAN's barrier is from single points on the deciding structures, at 520 eV with 2×2×2 k-points. HSE06's adds to each of those the change from r²SCAN to HSE06 in the 80-site cell, where both relaxed the forms and the bands. HSE06 had no search of its own. The number of unpaired electrons was held, and a path on which it changes could be lower. A charged cell has a uniform background, and no correction, which would nearly cancel in a barrier. There is no zero-point, thermal, spin–orbit or added dispersion term.", "known_errors": "Against measured barriers of interstitials, r²SCAN missed 13 in covalent semiconductors, mostly silicon, by 0.11 eV on average (at worst 0.75 too low); 5 of H, Li and He in TiO₂, SnO₂ and In₂O₃ by 0.42 eV on average (at worst 1.15 too low); and 10 loosely measured ones, most in nitrides, by 0.43 eV on average (at worst 1.15 too low). HSE06 did about as well. None was of a halogen or in HfO₂, ZrO₂ or Al₂O₃, and a measured barrier can include trapping or be along a harder direction. The search can miss a lower form or path. A second one, with other random starts and twice the effort, moved 3 of 97 barriers by over 0.1 eV. VASP, on the same structures, came within 0.02 eV of 18 r²SCAN barriers of closed-shell defects in hosts with a gap, on average, and 0.11 at worst.", "doubts": ["Some of these results are doubtful; see the notes after them."], "migration_barrier_eV": {"r2SCAN": 0.82, "HSE06": 0.74}, "r2SCAN_barrier_is_for_travel": "in all three dimensions", "directions": {"about": "These are r²SCAN's as relaxed, and those by extent count from form A. Directions and planes are in the conventional cell, and stand for their equivalents, which together may span more dimensions than one path does. All but the lowest had a lighter search, and so are upper bounds.", "r2SCAN_barriers_by_extent_of_travel_eV": {"in all three dimensions": 0.82}}, "path": {"about": "Structures and energies here are r²SCAN's as relaxed, before the final single points, and energies count from form A. A letter stands for all of a form's copies by symmetry, and a hop may be taken either way. Up to five of the lowest forms are listed, with those on the path. Other atoms than those named may lie well off their sites.", "forms": {"A": {"r2SCAN_energy_eV": 0.0, "is": "Mn between the sites. Nearest to the guest are 5 O at 1.93 to 2.12 Å."}, "B": {"r2SCAN_energy_eV": 0.06, "is": "Mn between the sites. Nearest to the guest are 4 O at 1.89 to 2.06 Å and 2 O at 2.28 to 2.31 Å."}, "C": {"r2SCAN_energy_eV": 0.35, "is": "Mn 0.7 Å from a site of In, with a displaced In atom 2.8 Å from it. Nearest to the guest are 4 O at 1.86 to 1.98 Å."}, "D": {"r2SCAN_energy_eV": 0.36, "is": "Mn between the sites. Nearest to the guest are 4 O at 1.94 to 1.95 Å and 2 O at 2.25 Å."}, "E": {"r2SCAN_energy_eV": 0.53, "is": "Mn between the sites. Nearest to the guest are 4 O at 1.83 to 1.97 Å and 1 O at 2.22 Å."}}, "hops": [{"hop": 1, "between": ["A", "E"], "largest_moves": "Mn by 1.9 Å", "r2SCAN_energies_along_it_eV": [0.0, 0.02, 0.09, 0.25, 0.35, 0.59, 0.59, 0.53]}, {"hop": 2, "between": ["E", "E"], "largest_moves": "Mn by 1.0 Å", "r2SCAN_energies_along_it_eV": [0.53, 0.62, 0.82, 0.61, 0.53], "is_the_highest": true}], "a_sequence_of_hops_that_repeats": [1, 2, 1], "at_the_highest_saddle": "Nearest to the guest are 2 O at 1.82 Å and 2 O at 2.08 Å."}, "other_spins_with_energies_over_this_lowest_form": [{"unpaired_electrons": 2, "lowest_form_eV": {"r2SCAN_in_the_smaller_cell": 0.67}, "top_of_its_path_eV": {"r2SCAN_in_the_smaller_cell": 1.82}}], "r2SCAN_as_relaxed_by_sites_in_the_supercell_eV": {"80": 0.61, "320": 0.82, "80, for the larger cell's form and saddle": 0.42}, "structures": {"about": "The cells are the host's r²SCAN ones. The atoms are those within 4.5 Å of the guest, in Å from it, as r²SCAN relaxed them. The saddle needn't lie beside the lowest form.", "space_group": "Ia-3 (206)", "conventional_cell_ang": [[10.157, 0.0, 0.0], [0.0, 10.157, 0.0], [0.0, 0.0, 10.157]], "supercell_ang": [[-10.157, 10.157, 10.157], [10.157, -10.157, 10.157], [10.157, 10.157, -10.157]], "lowest_form": ["Mn 0.00 0.00 0.00", "O -1.92 0.16 0.00", "O 0.08 0.13 -1.93", "O -0.19 0.16 1.99", "O 2.02 -0.13 0.07", "O 0.13 -2.12 0.07", "O 0.12 2.46 -0.31", "In 1.47 -1.36 1.77", "In -1.56 -1.49 -1.60", "In -1.32 1.92 1.36", "In 1.76 1.57 -1.39", "O -2.66 -2.64 -0.28", "O -0.25 -2.58 -2.77", "O 2.51 0.22 2.85", "In -1.23 -3.38 1.28", "O -2.72 -0.18 -2.70", "In 1.31 -1.17 -3.44", "O 0.19 2.95 2.49", "O 0.14 -2.61 2.87", "O 2.90 2.59 0.14", "O 2.83 0.23 -2.68", "In -3.41 1.39 -1.29", "O -2.68 2.94 0.09", "In 0.96 -3.74 -1.27", "In -3.82 -1.23 0.95", "O -2.61 -2.11 2.44", "In -1.24 -1.19 3.80", "In 1.01 1.41 3.79", "O 2.47 -2.56 -2.21", "In 3.82 -1.16 -1.29", "In 3.83 1.08 1.32", "In -1.30 1.07 -3.87", "In 1.33 3.94 0.93", "O -2.18 2.56 -2.67", "In -1.23 3.94 -1.28"], "highest_saddle": ["Mn 0.00 0.00 0.00", "O 1.24 -1.00 0.88", "O 1.24 1.00 -0.88", "O -0.97 1.20 1.39", "O -0.97 -1.20 -1.39", "O -1.40 -1.43 1.26", "O -1.40 1.43 -1.26", "In -2.59 0.00 0.00", "In -0.15 -0.30 2.76", "In -0.15 0.30 -2.76", "In -0.16 2.78 -0.02", "In -0.16 -2.78 0.02", "In 3.01 0.00 0.00", "O 0.89 1.23 3.70", "O 0.89 -1.23 -3.70", "O 1.33 3.53 1.33", "O 1.33 -3.53 -1.33", "O 3.59 -1.58 -1.34", "O 3.59 1.58 1.34", "O -3.86 1.18 1.04", "O -3.86 -1.18 -1.04", "O 0.91 -3.85 1.46", "O 0.91 3.85 -1.46", "O 1.33 -1.56 3.69", "O 1.33 1.56 -3.69", "In 2.50 -2.58 2.24", "In 2.50 2.58 -2.24", "In -2.67 2.61 2.25", "In -2.67 -2.61 -2.25", "O -1.48 4.01 1.03", "O -1.48 -4.01 -1.03", "O 4.01 -1.22 1.46", "O 4.01 1.22 -1.46"]}, "notes_on_the_results": {"doubts": ["r²SCAN's barrier changed by +0.40 eV from the smaller supercell to the larger, so it may not be converged in the cell's size."]}, "warnings_in_any_run_including_those_set_aside": {"cutoff_below_recommended": "The cutoff of 420 eV is below the recommended 500 eV.", "changed_orbitals": "An atom's p, d or f electrons moved to other orbitals or atoms between two SCF runs.", "changed_spin": "The magnetic moment of an atom or the cell changed by 0.4 Bohr magnetons between two SCF runs.", "neb_electronic_states": "The barrier may be based on energies from two different electronic states.", "neb_end_point": "The last end point is at least 0.133 eV higher than another geometry on the same side of the energy maximum, so the barrier from this end point is underestimated.", "barrier_in_doubt": "The path is highest at an end point, so it has no barrier, to the accuracy of force_tolerance."}, "run_times": ["a first look at one charge, with several r²SCAN relaxations side by side, in our DFT code (81 atoms): 577 s on 16 vCPUs (AMD EPYC).", "a stretch of the search, which is many r²SCAN relaxations and elastic bands, in our DFT code, 12 runs (81 atoms): 3,825 to 7,982 s each on 16 vCPUs (AMD EPYC, Intel Xeon).", "r²SCAN single point, in our DFT code, 8 runs (81 atoms): 18 to 35 s each on 16 vCPUs (AMD EPYC, Intel Xeon).", "a stretch of the search, which is many r²SCAN relaxations and elastic bands, in our DFT code, 2 runs (321 atoms): 4,435 to 6,253 s each on 32 vCPUs (Intel Xeon).", "r²SCAN single point, at the higher cutoff and on the finer mesh, in our DFT code, 3 runs (321 atoms): 531 to 637 s each on 32 vCPUs (AMD EPYC).", "relaxations in r²SCAN and then in HSE06, in our DFT code, 2 runs (81 atoms): 196 to 237 s each on 16 vCPUs (AMD EPYC).", "elastic bands in r²SCAN and then in HSE06, with their ends' relaxations, in our DFT code (81 atoms): 859 s on 16 vCPUs (AMD EPYC).", "HSE06 single point, in our DFT code (81 atoms): 110 s on 16 vCPUs (AMD EPYC)."]}